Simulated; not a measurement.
{"formula": "Ca2Ag3Al", "space_group": "Fmmm", "property": "relaxed structure and formation energy", "method": {"name": "r²SCAN", "program": "dft", "known_error": "On alloys and other crystals with few anions or none in our tests, it missed measured formation enthalpies by 0.05 eV per atom and volumes by 1.5% on average. Its competing phases and elements may have used any of our builds. Put on one zero, their energies agreed within 0.13 meV per atom in nine of ten, but about one magnetic run in fifty ended in another state."}, "notes": ["A learned potential took the relaxation's first steps, and DFT finished it. No distortion of lower symmetry was looked for, except any that an order of spins or orbitals brings, so the crystal may be unstable against one.", "The hull is built from a list of measured and predicted phases of these elements, in the same method. Most of those were relaxed by a learned potential and then loosely by DFT, which in a few left the potential's cell as it was.", "In our tests the cohesive energies of 22 transition metals missed by 0.4 eV per atom on average, and a compound carries its elements' errors in proportion.", "The states at the Fermi level are averaged over about 0.1 eV.", "A label such as Ca1 counts that element's sites, in the structure's order.", "The formation energy is relative to fcc Ca, fcc Ag and fcc Al."], "structure": {"cell": {"a": 7.361, "b": 9.333, "c": 16.212}, "sites": [["Ca", "8f", 0.25, 0.25, 0.25], ["Ca", "8g", 0.2441, 0, 0], ["Ag", "8i", 0, 0, 0.1717], ["Ag", "16m", 0, 0.241, 0.4142], ["Al", "8i", 0, 0, 0.333]], "relaxed_in": "r²SCAN", "before_relaxation": {"source": "a calculated one from the Alexandria database", "space_group": "Fmmm", "cell": {"a": 7.365, "b": 9.424, "c": 16.335}, "sites": [["Ca", "8f", 0.25, 0.25, 0.25], ["Ca", "8g", 0.2445, 0, 0], ["Ag", "8i", 0, 0, 0.172], ["Ag", "16m", 0, 0.24, 0.4137], ["Al", "8i", 0, 0, 0.3329]]}}, "values": {"formation_energy_eV_per_atom": -0.248, "energy_above_hull_meV_per_atom": 69, "cohesive_energy_eV_per_atom": 2.98, "band_gap_eV": 0.0, "states_at_fermi_level_per_eV_per_atom": 0.65, "unenhanced_sommerfeld_coefficient_mJ_per_K2_per_mol_of_atoms": 1.53, "density_g_per_cm3": 5.14, "volume_Å3_per_atom": 23.2, "magnetic_order": "none", "dimensions_of_bonding": 3, "is_polar": false, "nearest_neighbours_Å": {"Ag–Al": 2.61, "Ca–Ag": 3.23}, "neighbours": {"Ca1": "8 Ag (4 at 3.23 and 4 at 3.24 Å), 4 Al at 3.26 Å and 2 Ca at 3.68 Å", "Ca2": "10 Ag (4 at 3.25, 2 at 3.31 and 4 at 3.32 Å), 2 Al at 3.30 Å and 2 Ca at 3.59 and 3.77 Å", "Ag1": "1 Al at 2.61 Å, 2 Ag at 2.79 Å and 6 Ca (4 at 3.23 and 2 at 3.31 Å)", "Ag2": "1 Al at 2.61 Å, 2 Ag at 2.78 and 2.79 Å and 6 Ca (2 at 3.24, 2 at 3.25 and 2 at 3.32 Å)", "Al": "3 Ag at 2.61 Å and 6 Ca (4 at 3.26 and 2 at 3.30 Å)"}, "lowest_mixture_of_other_formulas": [{"formula": "CaAg2", "space_group": "Imma", "share_of_atoms": 0.5, "formation_energy_eV_per_atom": -0.28, "structure_is_from": "the Materials Project"}, {"formula": "CaAgAl", "space_group": "Pnma", "share_of_atoms": 0.5, "formation_energy_eV_per_atom": -0.341, "structure_is_by_analogy": true}], "energy_above_that_mixture_meV_per_atom": 62}, "notes_on_the_results": {"notes": ["The crystal lies 69 meV per atom above another structure of this formula, one from Alexandria in space group P6_3/mmc. That structure has a formation energy of −0.317 eV per atom and 21.4 Å³ per atom, and is listed with 12 atoms in its primitive cell. On its own mesh of k-points, that structure's gap is zero in r²SCAN.", "No lower state came from starting with parallel spins."]}, "run_times": {"relaxation_and_ground_state": ["The learned potential PET-MAD, first guess at the structure, which DFT may not use (12 atoms): 13 s on 4 vCPUs (AMD EPYC).", "r²SCAN single point, 4 runs (12 atoms): from 20 s (128 k-points, light settings) to 54 s (128 k-points, spin-polarised, light settings) on 4 vCPUs (Intel Xeon), summing to 2.4 min.", "r²SCAN single point (12 atoms, 320 k-points): 15 s on 16 vCPUs (Intel Xeon).", "r²SCAN relaxation, 2 runs (12 atoms, 5 steps): 23 s (320 k-points) and 24 s (189 k-points) on 16 vCPUs (Intel Xeon).", "r²SCAN single point with band energies (12 atoms, 189 k-points, bands at 137 k-points): 26 s on 16 vCPUs (Intel Xeon).", "Together these used 34 vCPU-minutes."]}}